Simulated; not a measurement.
{"formula": "KCu2TeCl8", "space_group": "P-1", "property": "band gap", "method": {"name": "HSE06, without phonons or spin–orbit coupling, but for the values that name the coupling", "program": "dft", "known_error": "In our tests on 44 magnetic insulators of 3d metals, HSE06 missed the measured gap, mostly an edge of absorption, by 0.7 eV on average, and was usually too wide."}, "notes": ["Whether the gap is direct is judged in the zone of the magnetic cell, which is twice as large as the crystal's primitive cell and folds its bands.", "That is with the moments along c, and is only an estimate, since a magnet's band edges may be other states in the two methods.", "The remaining notes are on the crystal's structure and ground state.", "r²SCAN binds monovalent Cu in halides too weakly against divalent Cu and the metal, by 0.3 to 0.5 eV for each Cu atom in our tests against measurement. So it makes the real CuCl, CuBr and CuI unstable, and halides with less Cu too stable.", "r²SCAN+rVV10 can choose the wrong magnetic order, or give one to a crystal that really has none."], "values": {"band_gap_eV": 0.89, "gap_type": "indirect, but nearly direct", "least_direct_gap_eV": 0.9, "band_gap_with_spin_orbit_eV": 0.89, "sizes_of_the_largest_moments_within_atomic_spheres_μB": {"Cu": 0.35}}, "structure": {"cell": {"a": 6.125, "b": 6.529, "c": 8.498, "alpha": 70.86, "beta": 80.32, "gamma": 82.25}, "sites": [["K", "1a", 0, 0, 0], ["Cu", "2i", 0.4766, 0.5251, 0.8212], ["Te", "1g", 0, 0.5, 0.5], ["Cl", "2i", 0.0943, 0.5062, 0.7862], ["Cl", "2i", 0.1509, 0.8616, 0.3491], ["Cl", "2i", 0.3825, 0.2978, 0.4426], ["Cl", "2i", 0.4909, 0.7703, 0.9584]], "relaxed_in": "r²SCAN+rVV10", "starting_structure": "a calculated one from the Alexandria database"}, "ground_state": {"method": "r²SCAN+rVV10", "program": "dft", "energy_above_hull_meV_per_atom": 53, "band_gap_eV": 0.3, "band_gap_with_spin_orbit_eV": 0.29, "magnetic_order": "antiferromagnetic"}, "notes_on_the_results": {"notes": ["Spin–orbit coupling doesn't change the gap in r²SCAN+rVV10 on this structure, and so is taken not to change HSE06's.", "The coupling changes the ground state's gap by at most a third, and on average narrows its direct gaps by under a third of the least one, so the bands are taken not to be inverted by it."]}, "run_times": {"this_property": ["HSE06 single point with band energies, 3 runs (24 atoms, 18 k-points, bands at 7 k-points, spin-polarised): 83 s to 2.2 min each on 32 vCPUs (Intel Xeon), summing to 5.5 min.", "PBEsol+U single point, 2 runs (24 atoms, 6 k-points, spin-polarised): 30 to 37 s each on 4 vCPUs (Intel Xeon).", "PBEsol+U search for the lowest filling of the orbitals (24 atoms, 6 k-points, spin-polarised, light settings): 39 s on 4 vCPUs (Intel Xeon).", "Together these used 3.1 vCPU-hours."]}}